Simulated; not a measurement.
{"formula": "V2C", "space_group": "Pbcn", "property": "sound speeds, the Debye temperature, and rough estimates of the thermal conductivity", "method": {"name": "Christoffel's equation for sound, starting from the crystal as relaxed in MS2", "program": "VASP 6.6.1", "run_in": "MS2", "by_quantity": ["Debye temperature, longitudinal speed of sound, transverse speed of sound: MS2, from the elastic constants"], "in_general": "The elastic constants, from strained cells in the ground state's own method, give the speeds and the Debye temperature. Cahill's model gives the conductivity of a glass, and Slack's formula a rough one for the crystal, with no scattering calculated and the anharmonicity guessed from Poisson's ratio. In our test on 51 measured crystals, with r²SCAN's elastic constants, Slack's was typically off by a factor of 2.6, either way. The ground state's own program gives the stresses. Our own scripts fit the elastic constants to them, and apply the published formulas."}, "structure": {"cell": {"a": 4.502, "b": 5.735, "c": 4.988}, "sites": [["V", "8d", 0.2424, 0.117, 0.0756], ["C", "4c", 0, 0.3744, 0.25]], "relaxed_in": "MS2", "starting_structure": "a measured one from the Crystallography Open Database"}, "values": {"longitudinal_sound_speed_of_a_polycrystal_in_km/s": 8.56, "shear_sound_speed_of_a_polycrystal_in_km/s": 4.63, "Debye_mean_of_the_sound_speeds_in_km/s": 5.15, "highest_sound_speed_in_any_direction_in_km/s": 8.83, "lowest_sound_speed_in_any_direction_in_km/s": 4.08, "acoustic_impedance_of_a_polycrystal_in_MRayl": 50.3, "Debye_temperature_from_the_elastic_constants_in_K": 696, "least_lattice_thermal_conductivity_at_300_K_by_Cahill's_model_in_W/(m_K)": 1.47, "lattice_thermal_conductivity_at_300_K_by_Slack's_formula_in_W/(m_K)": null}, "notes_on_the_results": {"notes": ["Sound, from the elastic constants by VASP's MS2: in a polycrystal 8.56 km/s lengthwise and 4.63 in shear, from a bulk modulus of 263 GPa, a shear modulus of 126 GPa and a density of 5.87 g/cm³. Its acoustic impedance is 50.3 MRayl.", "The three waves' speeds in km/s are 8.67, 5.00 and 4.72 along a; 8.15, 5.00 and 4.58 along b; 8.61, 4.72 and 4.58 along c. Over all directions they range from 4.08 to 8.83.", "Debye temperature: 696 K, from a mean speed of 5.15 km/s, which is over the single crystal's directions and weights the slowest waves most.", "Cahill's model gives 1.47 W/(m K) at 300 K for the conductivity that its lattice would have as a glass, which is roughly the least that it could have.", "In MS2 it is a metal, whose electrons carry and scatter heat, so Slack's estimate is left out."]}, "run_times": {"this_calculation": ["The learned potential PET-OMat, finite-difference Hessian to precondition DFT's relaxation, 6 runs (12 atoms): 8 to 19 s each on 4 vCPUs (AMD EPYC), summing to 97 s.", "VASP, MS2 relaxation in a fixed cell for the elastic constants, 6 runs (12 atoms, 1,560 k-points): from 39 min (3 steps) to 56 min (4 steps) on 32 vCPUs (AMD EPYC), summing to 4.6 h.", "Together these used 148 vCPU-hours."]}}